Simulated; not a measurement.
{"formula": "AmBr2F", "space_group": "Cm", "property": "orbital make-up of the electronic states", "method": {"name": "r²SCAN+rVV10, with Löwdin's projections of the states", "program": "our DFT code", "known_error": "In our tests on 61 crystals, our DFT code and VASP agreed within 0.05 eV on a centre and 1 point on a share nine times in ten, but another choice of orbitals often changes a share by 10 to 60% of itself, and typically moves a centre by 0.1 eV, or by 0.3 for an early metal's d and 0.7 for a metal's p."}, "notes": ["Our DFT code projects the states on free atoms' orbitals, made orthogonal by Löwdin's method, and our own script averages over energy, so counts and shares are approximate.", "A shell's centre is the mean energy of the middle 80% of its filled states, over all its element's atoms, and its marks are the means around their 10% and 90% points. Its count includes its share of the bonds, so a formally empty shell has one too.", "What a shell has below the lowest energy that is counted, as in the 2s bands of N, O and F, is left out, so its count can be short.", "Energies are from the valence-band top, and states are counted down to −12 eV. A shell may have gaps between its marks, so its centre is a mean and needn't be a level. Weight in a distant band can pull a mark far out, and the centre too.", "In reality the 5f states of Am are much changed by spin–orbit coupling and by correlation, which are left out, so their figures are only a rough guide.", "The shares of the highest filled and the lowest empty state are means over any states that are degenerate with them. Those within 0.3 eV can differ, since a flatter band nearby can outweigh that state.", "The rest of the states lies in shells that aren't named, such as most elements' outer s, or in no orbital, as between the atoms. Most metals' empty p shells aren't projected on, so their neighbours' counts and shares take in part of that weight.", "The d shell of Am is wide enough to take in part of the neighbours' states, so its weight in the filled states can be too high.", "These states are calculated without spin–orbit coupling, which would split Br 4p.", "The remaining notes are on the crystal's structure and ground state.", "Nearly all the compounds of Am from which the hull is built are copies of like elements' compounds, so a missing competing phase is likelier than usual.", "A partly filled 5f shell has several states in r²SCAN, and a calculation can end in one that is up to 0.1 eV per atom above the lowest, with another gap and another ranking of the magnetic orders. In our tests against measurement, r²SCAN bound trivalent americium too weakly, by about 0.8 eV for each Am atom, and tetravalent by 0.4. So it can make americium divalent where it really isn't.", "The ground state's moments on americium are the spins alone, without the orbital moments that spin–orbit coupling brings. In trivalent americium, the usual kind, the orbital moment cancels the spin, so americium may really have no moment.", "r²SCAN puts the filled 5f levels of americium too high and the empty ones too low, so the real gap may be much wider than r²SCAN's, as it was by 1.5 to 2 eV in our tests of three dioxides.", "With spin–orbit coupling a gap in r²SCAN+rVV10 is usually too narrow, so it needn't be nearer the real one than the gap without.", "r²SCAN+rVV10 can choose the wrong magnetic order, or give one to a crystal that really has none."], "structure": {"cell": {"a": 7.143, "b": 4.074, "c": 7.334, "beta": 108.74}, "sites": [["Am", "2a", 0, 0, 0], ["Br", "2a", 0.2398, 0, 0.7216], ["Br", "2a", 0.4235, 0, 0.2785], ["F", "2a", 0.6642, 0, 0.9999]], "relaxed_in": "r²SCAN+rVV10", "starting_structure": "a guess, made by putting other elements into another crystal's structure, with its cell estimated from like compounds, by learned potentials and a fit to DFT's volumes"}, "values": {"filled_shells": {"Am 6d": {"electrons_per_atom": 1.2, "centre_eV": -3.11, "lower_mark_eV": -5.9, "upper_mark_eV": -1.2}, "Am 5f": {"electrons_per_atom": 6.2, "centre_eV": -0.63, "lower_mark_eV": -1.8, "upper_mark_eV": -0.1}, "Br 4p": {"electrons_per_atom": 5.3, "centre_eV": -1.72, "lower_mark_eV": -2.6, "upper_mark_eV": -0.8}, "F 2p": {"electrons_per_atom": 5.5, "centre_eV": -5.36, "lower_mark_eV": -6.0, "upper_mark_eV": -3.5}}, "shares_within_0.3_eV_of_the_valence_band_top_percent": {"Am 5f": 84, "Br 4p": 13, "F 2p": 1, "Am 6d": 1, "the rest": 1}, "shares_within_0.3_eV_of_the_conduction_band_bottom_percent": {"Am 5f": 89, "Br 4p": 7, "F 2p": 2, "Am 6d": 1, "the rest": 1}, "shares_of_the_highest_filled_state_percent": {"Am 5f": 77, "Br 4p": 19, "F 2p": 2, "Am 6d": 1, "the rest": 1}, "shares_of_the_lowest_empty_state_percent": {"Am 5f": 91, "Br 4p": 6, "Am 6d": 1, "F 2p": 1, "the rest": 1}}, "ground_state": {"method": "r²SCAN+rVV10", "program": "our DFT code", "energy_above_hull_meV_per_atom": 0, "magnetic_order": "antiferromagnetic"}, "notes_on_the_results": {"notes": ["The remaining notes are on the crystal's structure and ground state.", "The crystal's structure is within 0.1 Å of space group R3m."]}, "run_times": {"this_property": ["Our DFT code, r²SCAN+rVV10 single point with density of states (16 atoms, 196 k-points, 1,568-point k-mesh for the density of states, spin-polarised): 7.0 min on 16 vCPUs (Intel Xeon)."]}}